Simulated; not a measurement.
{"formula": "CaIrO3", "space_group": "R-3", "property": "Bader charges", "method": {"name": "r²SCAN, with Bader's analysis of the density", "program": "our DFT code", "known_error": "In our tests on over 100 crystals, our DFT code's and VASP's mean charges of an element differed by 0.01 e in the median, and by about 0.3 e at most, in perchlorates, where our DFT code's match a calculation with all the electrons."}, "notes": ["A Bader charge is not an oxidation state: in a salt it's usually smaller, and in an alloy it also counts how the atoms share the space.", "Our own script averages the atoms' charges, and gives any maximum of the density on a bond between two like atoms of a non-metal or metalloid to those atoms.", "Electrons between the atoms, as in an electride, count as an atom's unless the density has a maximum there.", "The values leave out spin–orbit coupling.", "The remaining notes are on the crystal's structure and ground state.", "Without a U, r²SCAN can turn an insulating oxide or halide with moments into a metal.", "The magnetic orders were compared without spin–orbit coupling, which is strong on Ir, and can change which is lowest.", "r²SCAN can give a metal moments that are too large, or that the real one lacks, and can choose the wrong order."], "caution": "The crystal's structure or ground state is in some doubt; see the notes after the results.", "values": {"mean_charges_e": {"Ca": 1.59, "Ir": 1.72, "O": -1.1}, "mean_basin_volumes_Å3": {"Ca": 11.8, "Ir": 12.9, "O": 12.8}}, "structure": {"cell": {"a": 5.456, "c": 14.7}, "sites": [["Ca", "6c", 0, 0, 0.1366], ["Ir", "6c", 0, 0, 0.3386], ["O", "18f", 0.014, 0.384, 0.9271]], "relaxed_in": "r²SCAN", "starting_structure": "a calculated one from the Open Quantum Materials Database"}, "ground_state": {"method": "r²SCAN", "program": "our DFT code", "energy_above_hull_meV_per_atom": 110, "magnetic_order": "antiferromagnetic", "kind_of_order_is_decided_in_this_method": false}, "notes_on_the_results": {"notes": ["The remaining notes are on the crystal's structure and ground state.", "The crystal lies 110 meV per atom above another structure of this formula, a measured one (COD 9010357) in space group Cmcm.", "The magnetic order is undecided, since the lowest states are too close to rank with confidence.", "The Ir ions lie on a symmetry axis and, by a rough count from the net moment, may have their d level partly filled, and no run started from a Jahn–Teller distortion that alternates from ion to ion. So r²SCAN could have missed a gap that needs such a distortion, or an order of the orbitals or charges.", "Spin–orbit coupling takes the ground state's density of states at the Fermi level from 0.08 to 0.19 per eV per atom."]}, "run_times": {"this_property": ["Our DFT code, r²SCAN single point with Bader charges (20 atoms, 392 k-points, spin-polarised): 26 s on 16 vCPUs (AMD EPYC)."]}}